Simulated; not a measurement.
{"material": "amorphous Ga₅₂Zn₂₇Sn₁₆In₅ oxide", "family": "amorphous oxide semiconductors", "design": {"base": "Ga", "second": "Zn", "second_percent": 27, "third": "In", "third_percent": 5, "fourth": "Sn", "fourth_percent": 16}, "nominal_atomic_percent": {"Ga": 21.27, "In": 2.04, "O": 59.1, "Sn": 6.54, "Zn": 11.04}, "method": "One cell of this glass, which learned potentials quenched from the melt and DFT then relaxed. One cell's values scatter about the glass's. Springs kept the hot anions from pairing. So fast a quench leaves more disorder than a real glass has, and the composition may really crystallise or unmix. VASP then calculated the cells in r²SCAN+rVV10 at one k-point, without spin. A cell counts as relaxed if no force is over 0.15 eV/Å. A learned potential proposes how the ions follow a strain or a field, and directions in which it slides are pinned. That can leave one cell's modulus a fifth too high. The moduli are Voigt's averages, an upper bound. Neighbours are counted within 1.32 times the cation's usual distance to its three nearest anions, and their means are over the cations. The mean bond length averages each kind of bond's median. The formation energy is from the elements' crystals and molecules, whose runs had their own cutoff and k-meshes, with no correction. The electrons' responses are plain r²SCAN's. ε∞ is from our DFT code, by perturbation theory on a 3×3×3 mesh, with the cells as VASP had relaxed them. The ions' part of κ is VASP's, with Born charges from a finite field at one k-point. The spectrum is VASP's, of independent electrons on a 3×3×3 mesh, with the empty bands raised by HSE06's shift. Tauc's line is fitted where α is 30,000 to 200,000 per cm, and no gap is given where it ends well below the cells' lowest transitions. The index is at 633 nm, from our DFT code's ε∞, with that spectrum's dispersion.", "check_against_measurements": {"summary": "Against measurements on dense films and bulk glasses of oxides and oxynitrides, this method's mean error, and its root-mean-square error in a change, were: density 1% low and 5% (45 cases); Young's modulus 18% low and 21% (29 cases); index 1% high and 3% (34 cases); dielectric constant κ 3% low and 37% (76 cases); Tauc gap 13% low and 23% (31 cases, and 1 with no value). Over amorphous materials of all sorts, they were 1% high and 2% for 50 bond lengths, and 1% high and 13% for 53 coordination numbers. No formation energy or thermal conductivity was compared. Those cases had ε∞ from VASP's finite field at one k-point, so the index and κ with our DFT code's ε∞ haven't been compared with measurements.", "properties": {"density": {"bar": "met", "least_change_taken_as_resolved": "12%"}, "Young's modulus": {"bar": "missed, with an error in a change of 21% (23% among films), against a bar of 11% and 64% for predicting no change", "least_change_taken_as_resolved": "26%"}, "refractive index": {"bar": "missed, with an error in a change of 4.1% among films, against a bar of 3.5% and 19% for predicting no change", "least_change_taken_as_resolved": "7%"}, "dielectric constant κ": {"bar": "missed, with an error in a change of 37% (45% among films), against a bar of 15% and 90% for predicting no change", "least_change_taken_as_resolved": "57%"}, "mean bond length": {"bar": "missed, with an error in a change of 2.7% among films, against a bar of 2% and 22% for predicting no change", "least_change_taken_as_resolved": "4%"}, "mean coordination number": {"bar": "missed, with an error in a change of 13% (15% among films), against a bar of 10% and 69% for predicting no change", "least_change_taken_as_resolved": "17%"}}}, "atoms_in_the_cell": {"Ga": 22, "In": 2, "O": 61, "Sn": 7, "Zn": 11}, "density_g_per_cm3": 5.644, "youngs_modulus_gpa": 108.746, "mean_coordination": 4.69, "mean_bond_length_angstrom": 1.957, "formation_energy_ev_per_atom": -1.851, "static_dielectric_constant": 12.794, "refractive_index": 2.01, "bulk_modulus_gpa": 90.139, "shear_modulus_gpa": 41.86, "electronic_dielectric_constant": 3.88, "hse06_gap_between_levels_at_gamma_ev": 2.814, "failures": [], "structure_from_the_learned_potential": {"cubic_cell_side_angstrom": 10.863, "positions_angstrom": {"Ga": [[2.631, 7.668, 7.393], [1.688, 5.939, 1.582], [3.689, 2.364, 2.02], [10.427, 4.393, 2.998], [6.123, 2.921, 0.279], [3.201, 1.297, 9.636], [2.992, 8.376, 2.849], [7.948, 9.349, 0.624], [8.388, 7.198, 8.861], [6.709, 6.145, 10.839], [7.255, 4.854, 6.224], [2.902, 2.409, 5.02], [5.556, 6.624, 8.03], [1.01, 6.759, 4.835], [9.29, 1.484, 4.157], [10.324, 4.036, 6.12], [9.247, 2.141, 1.073], [4.781, 5.374, 2.349], [7.758, 5.934, 3.211], [6.762, 0.739, 2.516], [2.035, 9.077, 10.581], [5.895, 8.345, 3.251]], "In": [[4.244, 5.685, 5.278], [1.036, 3.045, 10.85]], "O": [[5.696, 9.516, 4.766], [9.495, 8.927, 1.683], [4.858, 4.292, 3.854], [4.545, 6.954, 3.555], [3.533, 2.452, 8.219], [0.362, 9.295, 9.99], [4.893, 0.868, 2.295], [7.007, 8.267, 8.096], [6.453, 6.03, 1.816], [9.625, 2.759, 2.767], [8.485, 9.514, 5.866], [10.003, 10.748, 3.655], [9.823, 3.151, 10.512], [0.561, 3.489, 7.498], [6.04, 6.286, 6.24], [1.908, 9.327, 1.531], [8.025, 7.546, 10.74], [1.222, 1.437, 9.291], [1.349, 6.119, 7.498], [5.356, 1.641, 10.067], [0.113, 5.05, 4.687], [8.604, 10.551, 10.105], [2.456, 2.368, 3.284], [5.287, 6.99, 9.99], [6.199, 3.415, 6.483], [1.46, 9.136, 7.072], [0.931, 4.292, 1.762], [9.984, 7.737, 8.164], [2.886, 9.735, 4.078], [2.678, 7.051, 5.603], [7.077, 9.843, 2.23], [0.653, 6.869, 0.38], [10.177, 0.061, 7.691], [2.414, 7.61, 9.421], [7.761, 4.622, 4.453], [4.607, 1.617, 5.187], [7.554, 7.667, 3.746], [6.062, 0.145, 7.586], [1.811, 4.711, 9.745], [1.673, 6.991, 3.092], [7.926, 2.22, 8.758], [8.888, 4.64, 7.118], [3.999, 5.494, 8.15], [3.464, 10.29, 10.059], [4.461, 8.253, 7.577], [10.594, 8.07, 5.042], [7.401, 1.512, 4.014], [4.906, 3.615, 1.398], [2.923, 4.072, 5.859], [7.219, 4.311, 10.714], [9.593, 5.721, 9.634], [9.977, 2.32, 5.586], [4.594, 8.833, 1.982], [6.22, 9.904, 10.486], [10.607, 0.9, 0.784], [7.185, 5.744, 8.686], [7.44, 1.72, 1.039], [1.923, 1.176, 5.977], [2.804, 2.041, 0.431], [9.351, 5.721, 2.319], [3.442, 5.886, 1.133]], "Sn": [[8.547, 4.062, 9.123], [6.599, 9.364, 6.496], [10.282, 9.11, 6.756], [2.438, 4.204, 7.798], [0.555, 6.477, 9.278], [6.955, 0.607, 9.343], [10.54, 0.197, 9.692]], "Zn": [[6.143, 2.965, 4.563], [4.388, 0.025, 4.157], [9.749, 7.135, 1.077], [9.011, 9.026, 3.806], [0.17, 10.186, 2.027], [2.062, 10.214, 5.64], [3.553, 6.006, 10.065], [5.106, 1.992, 7.098], [4.678, 10.35, 0.853], [4.964, 8.931, 9.345], [0.399, 1.563, 7.034]]}}, "structure_relaxed_by_dft": {"cubic_cell_side_angstrom": 10.806, "positions_angstrom": {"Ga": [[2.651, 7.642, 7.328], [1.661, 5.901, 1.559], [3.641, 2.375, 2.016], [10.399, 4.328, 2.979], [6.081, 2.894, 0.261], [3.248, 1.298, 9.577], [3.014, 8.271, 2.862], [7.915, 9.316, 0.641], [8.351, 7.162, 8.847], [6.68, 6.107, 10.798], [7.234, 4.919, 6.179], [2.896, 2.405, 4.995], [5.558, 6.635, 7.988], [1.018, 6.695, 4.853], [9.26, 1.44, 4.172], [10.289, 3.999, 6.107], [9.209, 2.077, 1.058], [4.732, 5.364, 2.34], [7.742, 5.876, 3.172], [6.712, 0.736, 2.539], [2.024, 8.995, 10.537], [5.894, 8.296, 3.215]], "In": [[4.278, 5.627, 5.31], [1.033, 3.018, 10.727]], "O": [[5.646, 9.464, 4.718], [9.476, 8.911, 1.692], [4.797, 4.249, 3.818], [4.514, 6.918, 3.562], [3.561, 2.515, 8.188], [0.348, 9.197, 9.921], [4.854, 0.887, 2.302], [6.983, 8.264, 8.142], [6.413, 6.016, 1.821], [9.576, 2.702, 2.754], [8.372, 9.424, 5.861], [10.035, 10.649, 3.741], [9.757, 2.976, 10.331], [0.54, 3.471, 7.532], [6.095, 6.43, 6.173], [1.925, 9.247, 1.538], [8.0, 7.506, 10.718], [1.257, 1.387, 9.198], [1.295, 6.079, 7.394], [5.279, 1.573, 10.042], [0.12, 4.994, 4.665], [8.568, 10.551, 10.077], [2.388, 2.356, 3.269], [5.242, 6.933, 9.935], [5.968, 3.635, 6.415], [1.425, 9.09, 7.036], [0.919, 4.235, 1.688], [9.926, 7.683, 8.103], [2.841, 9.689, 4.029], [2.71, 7.033, 5.556], [7.069, 9.786, 2.266], [0.671, 6.861, 0.343], [10.082, 0.064, 7.667], [2.429, 7.57, 9.322], [7.723, 4.556, 4.418], [4.614, 1.633, 5.16], [7.54, 7.595, 3.737], [6.013, 0.146, 7.521], [1.851, 4.711, 9.679], [1.639, 6.921, 3.088], [7.631, 2.289, 8.642], [8.839, 4.61, 7.078], [3.943, 5.592, 7.953], [3.448, 10.213, 10.0], [4.495, 8.303, 7.502], [10.513, 7.987, 5.029], [7.371, 1.497, 4.041], [4.835, 3.634, 1.329], [2.831, 4.084, 5.784], [7.215, 4.28, 10.69], [9.565, 5.652, 9.601], [9.948, 2.278, 5.599], [4.591, 8.76, 1.937], [6.198, 9.845, 10.475], [10.605, 0.861, 0.807], [7.144, 5.7, 8.637], [7.388, 1.694, 1.039], [1.961, 1.171, 5.996], [2.77, 2.008, 0.428], [9.328, 5.657, 2.272], [3.42, 5.926, 1.127]], "Sn": [[8.487, 4.024, 9.059], [6.468, 9.229, 6.476], [10.188, 9.073, 6.703], [2.423, 4.2, 7.728], [0.544, 6.473, 9.185], [6.895, 0.569, 9.278], [10.512, 0.176, 9.655]], "Zn": [[6.135, 2.979, 4.526], [4.345, 0.027, 4.162], [9.731, 7.121, 1.092], [8.978, 8.948, 3.806], [0.237, 10.13, 2.092], [2.021, 10.158, 5.594], [3.527, 5.957, 9.998], [5.146, 2.021, 7.062], [4.613, 10.322, 0.869], [4.923, 8.891, 9.338], [0.439, 1.539, 7.056]]}}, "run_times": ["r²SCAN response to a field in our DFT code, 4 runs (98 to 103 atoms): 27 to 32 s each on one H100."]}